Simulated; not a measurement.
{"formula": "Ca2PdGa3Al4", "space_group": "P-4m2", "property": "electric field gradients and quadrupole couplings", "method": {"name": "r²SCAN", "program": "our DFT code", "known_error": "In our tests on 74 crystals, 83 quadrupole couplings of various elements lay typically 10% from the measured ones, and within 25% four times in five, though small ones can be far off."}, "notes": ["The gradients are for atoms at rest. Vzz is the tensor's principal value of largest size. A coupling is the size of eQVzz/h, for the isotope's tabulated quadrupole moment Q (Stone, IAEA, INDC(NDS)-0833, 2021). A site's number counts its element's sites in the structure's order.", "The gradient at Pd is what is left of large parts that cancel. In our repeats of gradients over 0.3 × 10²¹ V/m² that passed our other checks, our DFT code's and VASP's sizes differed by over a quarter at 3 of 36 sites of Pd and 12 of 55 of Pt."], "caution": "Some of these results are doubtful; see the notes after them.", "values": {"sites": {"Ca": {"Vzz_1e21_V_per_m2": -0.9, "asymmetry": 0.49, "isotope": "43Ca", "quadrupole_coupling_size_MHz": 0.89, "highest_NQR_line_MHz": 0.186}, "Pd": {"Vzz_1e21_V_per_m2": -4.49, "asymmetry": 0.0, "isotope": "105Pd", "quadrupole_coupling_size_MHz": 71.6, "highest_NQR_line_MHz": 21.5}, "Ga1": {"Vzz_1e21_V_per_m2": -4.32, "asymmetry": 0.0, "isotope": "69Ga", "quadrupole_coupling_size_MHz": 17.9, "highest_NQR_line_MHz": 8.94}, "Ga2": {"Vzz_1e21_V_per_m2": -3.11, "asymmetry": 0.14, "isotope": "69Ga", "quadrupole_coupling_size_MHz": 12.8, "highest_NQR_line_MHz": 6.44}, "Al1": {"Vzz_1e21_V_per_m2": -0.96, "asymmetry": 0.0, "Vzz_axis": "along c", "isotope": "27Al", "quadrupole_coupling_size_MHz": 3.41, "highest_NQR_line_MHz": 1.02}, "Al2": {"Vzz_1e21_V_per_m2": -1.11, "asymmetry": 0.0, "Vzz_axis": "along c", "isotope": "27Al", "quadrupole_coupling_size_MHz": 3.95, "highest_NQR_line_MHz": 1.18}, "Al3": {"Vzz_1e21_V_per_m2": -0.66, "asymmetry": 0.71, "Vzz_axis": "at right angles to c", "isotope": "27Al", "quadrupole_coupling_size_MHz": 2.33, "highest_NQR_line_MHz": 0.647}}}, "structure": {"cell": {"a": 4.196, "c": 11.04}, "sites": [["Ca", "2g", 0, 0.5, 0.2426], ["Pd", "1a", 0, 0, 0], ["Ga", "1b", 0.5, 0.5, 0], ["Ga", "2g", 0, 0.5, 0.6425], ["Al", "1c", 0.5, 0.5, 0.5], ["Al", "1d", 0, 0, 0.5], ["Al", "2g", 0, 0.5, 0.8713]], "relaxed_in": "r²SCAN", "starting_structure": "a calculated one from the Alexandria database"}, "ground_state": {"method": "r²SCAN", "program": "our DFT code", "energy_above_hull_meV_per_atom": 78, "magnetic_order": "none"}, "notes_on_the_results": {"notes": ["By Löwdin's projections, Al1's p orbital along the axis of Vzz holds 0.75 electrons, and the two across it 0.64 each on average; Al2's p orbital along the axis of Vzz holds 0.75 electrons, and the two across it 0.64 each on average; Al3's p orbital along the axis of Vzz holds 0.84 electrons, and the two across it 0.72 each on average. These counts move charge from anions to cations, so they compare only between sites with like neighbours, and to about 0.03 electron. In our tests an imbalance of under 0.2 electron followed the gradient poorly.", "At Ca, Pd, Ga1 and Ga2, a coarser mesh of k-points may change the gradient by up to a quarter, or by 0.04 × 10²¹ V/m² where it is small."]}, "run_times": {"this_property": ["Our DFT code, r²SCAN single point with electric field gradients (10 atoms, 1,960 k-points): 17 s on 16 vCPUs (AMD EPYC).", "Our DFT code, r²SCAN single point with electric field gradients (10 atoms, 968 k-points): 40 s on 4 vCPUs (AMD EPYC).", "Our DFT code, r²SCAN single point (10 atoms, 432 k-points): 32 s on 4 vCPUs (AMD EPYC).", "Together these used 9.3 vCPU-minutes."]}}